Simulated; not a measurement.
{"formula": "Au4In", "space_group": "C2/m", "property": "surface energy and work function", "of": {"face": "(2 0 -1)", "terminations": ["In, with Au at 0.93 Å beneath it as cut", "Au, with Au at 0.97 Å and Au at 1.85 Å beneath it as cut"]}, "method": {"name": "r²SCAN on a slab", "program": "dft", "known_error": "In our r²SCAN tests, work functions were 0.2 eV too low on average and up to 0.7 (37 faces of 16 crystals), and five elements' mean surface energies within 21% of measurement; compounds' are untested."}, "notes": ["The surface stress is rough: in our test on one face of a metal, it went from 0.8 to 1.9 N/m with the mesh and the thickness.", "The cut breaks 30.8 Au–In (2.92 to 2.97 Å) and 20.5 Au–Au (2.92 to 2.98 Å) bonds per nm², for the two new faces together.", "The slab's two sides differ, so its energy and stress are their means, and any pair of numbers is in the order of the terminations.", "The slab is bare and stoichiometric. A learned potential (PET-OMat) chose its cut and starting positions, from which r²SCAN relaxed it, with its middle held. A reconstruction may have been missed, and no other thickness was tried.", "The values leave out spin–orbit coupling.", "The remaining notes are on the crystal's structure and ground state.", "The crystal's structure is within 0.1 Å of space group I4/m."], "structure": {"cell": {"a": 9.349, "b": 4.163, "c": 6.594, "beta": 134.84}, "sites": [["Au", "4i", 0.1979, 0, 0.802], ["Au", "4i", 0.396, 0, 0.594], ["In", "2a", 0, 0, 0]], "relaxed_in": "r²SCAN", "starting_structure": "a calculated one from the Alexandria database", "slab": {"atoms": 15, "thickness_A": 14.0, "surface_cell": {"a": 4.16, "b": 5.11, "gamma": 113.9}}}, "values": {"mean_surface_energy_J_per_m2": 0.93, "work_function_eV": [4.36, 4.9], "mean_tensile_surface_stress_averaged_over_directions_N_per_m": 1.3, "outer_atoms_move_out_from_slab_middle_A": [{"In": -0.07}, {"Au": -0.32}]}, "ground_state": {"method": "r²SCAN", "program": "dft", "energy_above_hull_meV_per_atom": 2, "magnetic_order": "none"}, "notes_on_the_results": {"notes": ["Another cut of this face gives 0.87 J/m².", "The remaining notes are on the crystal's structure and ground state.", "The crystal's relaxation began in space group P-1 with 5 atoms in the primitive cell, and ended within 0.03 Å of the higher symmetry of space group C2/m."]}, "run_times": {"this_property": ["The learned potential PET-OMat, first guess at the structure, which DFT may not use (5 atoms): 6 s on 4 vCPUs (AMD EPYC).", "The learned potential PET-OMat, screening and relaxations of candidate slabs, 3 runs (at most 112 atoms): from 36 s (1 face) to 2.3 min (15 faces) on 16 vCPUs, summing to 3.6 min.", "r²SCAN relaxation in a fixed cell, 5 runs (cell with vacuum): from 49 s (15 atoms, 72 k-points, 5 steps) to 2.9 min (30 atoms, 40 k-points, 6 steps) on 16 vCPUs, summing to 7.7 min.", "r²SCAN single point, 10 runs: from 15 s (5 atoms, 2,002 k-points) to 2.0 min (30 atoms, 77 k-points, cell with vacuum) on 16 vCPUs, summing to 8.8 min.", "Together these used 5.3 vCPU-hours.", "These runs were for 5 cuts of its faces together."]}}